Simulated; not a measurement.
{"formula": "LaAu", "space_group": "Pnma", "property": "relaxed structure and ground state", "method": {"name": "vdW-DF-cx", "program": "VASP 6.6.1", "in_general": "The crystal is relaxed with density functional theory in VASP, a plane-wave PAW code, using vdW-DF-cx, a nonlocal van der Waals functional, with spin. DFT starts from a learned potential's guess (PET-MAD or PET-OMat) where that lies near the starting structure, and from the starting structure too where the guess goes far. A few collinear magnetic orders are tried wherever a moment survives, and the relaxation keeps the starting symmetry unless such an order lowers it. All this is at 0 K, for perfectly ordered crystals, without zero-point energy, spin–orbit coupling or a Hubbard U. VASP gives the energies, forces and stresses, and our own optimiser moves the atoms and the cell, with the stress corrected for the finite cutoff."}, "values": {"volume_Å3_per_atom": 26.55, "density_g_per_cm3": 10.5, "formation_energy_eV_per_atom": -0.808, "band_gap_eV": 0.0, "magnetic_order": "none"}, "structure": {"cell": {"a": 7.469, "b": 4.821, "c": 5.899}, "sites": [["La", "4c", 0.185, 0.25, 0.1456], ["Au", "4c", 0.0407, 0.25, 0.6507]], "relaxed_in": "vdW-DF-cx", "starting_structure": "a calculated one from the Materials Project", "before_relaxation": {"space_group": "Pnma", "cell": {"a": 7.651, "b": 4.894, "c": 5.885}, "sites": [["La", "4c", 0.1878, 0.25, 0.147], ["Au", "4c", 0.0399, 0.25, 0.6513]]}}, "notes_on_the_results": {"notes": ["Relaxed LaAu: space group Pnma, 8 atoms in the primitive cell, 26.55 Å³ per atom, 10.50 g/cm³", "Neighbours: La has 7 Au at 3.11 to 3.18 Å and 8 La (6 at 3.93 and 2 at 4.05 Å). Au has 2 Au at 3.06 Å and 7 La at 3.11 to 3.18 Å.", "Formation energy: −0.808 eV per atom, from double hcp La (space group P6_3/mmc) and fcc Au (space group Fm-3m).", "Magnetism: no moments. No lower state came from starting with parallel spins.", "Band gap (vdW-DF-cx): none, so it is a metal. The density of states at the Fermi level, averaged over about 0.1 eV, is 0.79 per eV per atom."]}, "run_times": {"this_calculation": ["VASP, vdW-DF-cx single point, 4 runs (8 atoms): from 72 s (24 k-points, spin-polarised, light settings) to 3.9 min (240 k-points) on 16 vCPUs, summing to 8.8 min.", "The learned potential PET-OMat, finite-difference Hessian to precondition DFT's relaxation, 2 runs (8 atoms): 11 s each on 4 vCPUs.", "VASP, vdW-DF-cx relaxation, 2 runs (8 atoms): 5.3 min (90 k-points, 4 steps) and 8.8 min (240 k-points, 3 steps) on 16 vCPUs (AMD EPYC).", "VASP, vdW-DF-cx single point with band energies (8 atoms, 200 k-points, bands at 116 k-points): 9.6 min on 16 vCPUs (AMD EPYC).", "Together these used 8.7 vCPU-hours."]}}